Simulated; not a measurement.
{"property": "adsorption energy beyond DFT", "adsorbate": "SiH3(NMe2)", "adsorbate_name": "(dimethylamino)silane", "adsorbate_formula": "C2H9NSi", "surface": "α-quartz SiO₂(0001) with 9.7 geminal silanols per nm²", "series": ["Adsorption of the dimethylaminosilanes on α-quartz SiO₂(0001) with 9.7 geminal silanols per nm², changing the number of amino groups", "Adsorption of the monoaminosilanes on α-quartz SiO₂(0001) with 9.7 geminal silanols per nm², changing the amino group", "Adsorption of SiH3(NMe2) on hydroxylated SiO₂, changing its form and face", "Adsorption of SiH3(NMe2) on α-quartz SiO₂(0001), changing how the surface is ended"], "definition": "The energy of the slab with one adsorbate, less those of the relaxed clean slab and the free adsorbate, so that a negative one means binding. It has no zero-point, thermal or spin–orbit term.", "slab": "The slab was cut from the bulk crystal, with five planes of Si. Its lowest layers are held at the bulk's places, and their cut bonds are capped with OH. Its top was annealed with the learned potential PET-MAD-S 1.6, and r²SCAN+rVV10 then chose among several forms. Its cell has 35 Si, 84 O and 28 H, and one adsorbate on one side, which is 0.70 per nm².", "structures": "A value beyond DFT is from single points on r²SCAN+rVV10's lattice and structures, and not at its own minimum. The structure with the adsorbate is the lowest found in which it stays whole, from poses that learned potentials proposed. No atom of it is within bonding distance of the surface. It accepts 1 hydrogen bond.", "methods": {"RPA": "Exact exchange and the RPA's correlation on PBEsol's orbitals, with PAW, cutoffs of 570 eV for the orbitals and 200 eV for the response, and the DFT code's own corrections for that cutoff and for the mesh. It takes the whole slab, without spin, in a cell 24 Å high, with the Γ point, and the free adsorbate in a box. rSE adds renormalised single excitations.", "CCSD(T)-corrected": "The slab's value in RPA+rSE, plus CCSD(T)'s less RPA+rSE's on the slab's atoms that lie round the adsorbate, which are cut alike from the clean slab. With H on their 11 cut bonds they make a cluster of 4 separate pieces, H8O6Si3, H4O3Si, H4O2Si and H4OSi. CCSD(T) is MP2, extrapolated from triple- and quadruple-zeta sets with half of the counterpoise correction, plus its difference from MP2 in the smaller set, with frozen cores, frozen natural orbitals and a tolerance of 1 meV. The sets are correlation-consistent, with diffuse functions on N and O. The cluster's RPA is extrapolated like its MP2, and its functionals take the larger set.", "the functionals": "Plane-wave PAW DFT, with a dipole correction and Gaussian smearing of 0.01 eV, extrapolated to none. r²SCAN+rVV10 relaxed the slabs at a cutoff of 570 eV with the Γ point. rev-vdW-DF2, RPBE-D3, HSE06-D3 and ωB97M-V are self-consistent single points on those structures, at 510 eV (570 for ωB97M-V). D3 is the dftd3 library's, with zero damping for RPBE and Becke–Johnson damping for HSE06. The free adsorbate is in a box, at Γ, relaxed from a conformer that the learned potential OrbMol chose. The DFT code's cutoffs are the middle of a smooth edge, and its single points have its search for lower electronic states. The slab's runs have no spin, and that with the adsorbate was tested for a magnetic state."}, "known_errors": {"beyond DFT": "This sort of face and adsorbate is unchecked against measurements. Against 14 measured energies of small molecules on hydroxylated silica, CCSD(T)-corrected erred by 0.43 eV (79%) on average, nearly all by binding too strongly, which missed our marks; r²SCAN+rVV10 erred by 0.51 eV (95%) in the same cases. All but one set a powder against the best site of one patch of glass, which is a hollow or a strained Si. In tests of convergence alone, a finer mesh or a higher response cutoff moved the RPA by 0.01 eV (1%) on average. A larger cluster moved the corrected value by 0.01 eV (1%). It also keeps the difference between RPA+rSE in plane waves and in Gaussians, which was 0.02 eV (2%) on average and 0.09 eV at most.", "the functionals": "Against 14 measured energies of small molecules on hydroxylated silica, r²SCAN+rVV10 failed our check. It missed them by 0.51 eV on average (95% of their mean), mostly binding too strongly, and changes between like cases by 0.30 eV (326%). The other methods' errors in the energies were 83% in rev-vdW-DF2, 78% in RPBE-D3, 101% in HSE06-D3 and 93% in ωB97M-V. All but one of those cases set a powder against the best site of a small patch of glass, which has deep hollows and strained Si. They leave out additions across a Si–O bond, by a rule made after the first results. On quartz, the one crystal, r²SCAN+rVV10's error was 5%. None of those adsorbates had Si. In 76 adsorptions of molecules on silicon and, less often, its oxide and nitride, mostly weak ones, the mean differences from our values corrected to CCSD(T) were 8% (0.05 eV) for r²SCAN+rVV10, 10% for rev-vdW-DF2, 12% for ωB97M-V, 15% for RPBE-D3 and 17% for HSE06-D3. In 70 random cases, two searches that were at least as thorough as this one differed by over 0.05 eV in five (by up to 1.2 eV, or about 50%), and in a sixth only one of them found a minimum with the molecule whole. So a lower structure is missed in a few per cent or more. In 25 cases, 1.3 to 2 times the area moved the energy by 0.02 eV on average (1%), and 0.19 at most. In 27 cases on nine crystalline faces, a slab half as thick again moved it by 0.01 eV on average (1%) and 0.08 at most, but on rutile TiO₂(110) the thickness moved it by up to 0.3 eV (12%)."}, "adsorption_energy_eV": {"CCSD(T)-corrected": -0.48, "RPA+rSE": -0.53, "RPA": -0.4, "r²SCAN+rVV10": -0.58, "rev-vdW-DF2": -0.54, "RPBE-D3": -0.5, "HSE06-D3": -0.58, "ωB97M-V": -0.53}, "agreement": "All the methods agree on the sign.", "by_how_much_each_binds_more_than_that_CCSD(T)_value_percent": {"RPA+rSE": 10, "RPA": -17, "r²SCAN+rVV10": 21, "rev-vdW-DF2": 13, "RPBE-D3": 4, "HSE06-D3": 21, "ωB97M-V": 10}, "parts_of_RPA+rSE_eV": {"without_correlation": 0.52, "RPA_correlation": -0.92, "single_excitations": -0.13}, "the_cluster": {"adsorption_energy_on_it_alone_eV": {"r²SCAN+rVV10": -0.32, "ωB97M-V": -0.25, "Hartree–Fock": 0.45, "MP2": -0.25, "RPA": -0.15, "RPA+rSE": -0.27, "CCSD(T)": -0.22}, "the_slab's_CCSD(T)_value_with_r²SCAN+rVV10_in_place_of_RPA+rSE_eV": -0.49, "whole_counterpoise_correction_of_extrapolated_MP2_eV": 0.013, "largest_T1_diagnostic": 0.012, "structure": {"about": "In Å, with z along the outward normal. The cluster's last 11 H are its caps.", "adsorbate": ["Si 0.00 0.00 0.00", "H -1.28 -0.70 -0.22", "H 0.13 1.22 -0.83", "H 0.11 0.40 1.43", "C 2.57 -0.81 0.36", "N 1.33 -1.08 -0.39", "C 1.05 -2.52 -0.44", "H 3.40 -1.33 -0.11", "H 2.49 -1.13 1.40", "H 2.79 0.26 0.34", "H 1.88 -3.04 -0.92", "H 0.92 -2.95 0.56", "H 0.14 -2.70 -1.02"], "cluster": ["Si 1.18 -2.71 -5.45", "O 2.24 -1.63 -4.91", "O -0.21 1.18 -4.17", "O 0.70 -3.55 -4.15", "Si -1.49 0.31 -3.70", "Si 4.08 -6.06 -3.69", "Si 3.20 -1.26 -3.65", "Si 2.25 3.49 -3.68", "Si -0.54 -4.48 -3.70", "O -2.39 1.26 -2.70", "O 3.14 -5.15 -2.70", "O 2.42 -0.27 -2.64", "O 1.32 4.40 -2.68", "O -1.51 -3.64 -2.68", "H -3.35 1.07 -2.70", "H 2.18 -5.35 -2.73", "H 1.89 -0.63 -1.84", "H 0.37 4.21 -2.69", "H -2.46 -3.85 -2.73", "O 3.88 -2.53 -2.90", "O 3.01 2.27 -2.94", "O 0.22 -5.73 -2.98", "O -0.88 -0.98 -2.97", "H 3.49 -3.43 -2.83", "H 2.65 1.36 -2.79", "H -0.19 -6.60 -2.80", "H -1.31 -1.85 -2.86", "H 1.84 -3.57 -6.46", "H -0.01 -2.09 -6.09", "H 0.06 1.68 -4.94", "H -2.32 0.03 -4.89", "H 3.24 -6.40 -4.88", "H 5.22 -5.22 -4.13", "H 4.75 -7.20 -3.02", "H 4.37 -0.51 -4.18", "H 1.40 3.14 -4.85", "H 3.38 4.34 -4.14", "H -1.35 -4.81 -4.90"]}}, "run_times": ["r²SCAN+rVV10 and ωB97M-V on capped clusters or the free adsorbate, in a quadruple-zeta basis, in the DFT code (51 atoms): 10 s on one H200.", "r²SCAN+rVV10 and ωB97M-V on capped clusters or the free adsorbate, in a quadruple-zeta basis, in the DFT code (13 atoms): 10 s on 16 vCPUs (AMD EPYC).", "MP2 on capped clusters or the adsorbate, in triple- and quadruple-zeta bases, in the DFT code (51 atoms): 130 s on one H200.", "MP2 on capped clusters or the adsorbate, in triple- and quadruple-zeta bases, in the DFT code (13 atoms): 10 s on 16 vCPUs (AMD EPYC).", "the RPA on PBEsol's orbitals, for capped clusters or the adsorbate, in triple- and quadruple-zeta bases, in the DFT code (51 atoms): 115 s on one H200.", "the RPA on PBEsol's orbitals, for capped clusters or the adsorbate, in triple- and quadruple-zeta bases, in the DFT code (13 atoms): 11 s on 16 vCPUs (AMD EPYC).", "CCSD(T) on capped clusters or the free adsorbate, in a triple-zeta basis, in the DFT code (51 atoms): 41 s on one H200.", "CCSD(T) on capped clusters or the free adsorbate, in a triple-zeta basis, in the DFT code (13 atoms): 20 s on 16 vCPUs (AMD EPYC).", "the RPA on PBEsol's orbitals, in the DFT code (160 atoms): 77 s on one H200.", "the RPA on PBEsol's orbitals, in the DFT code (147 atoms): 77 s on one H100.", "the RPA on PBEsol's orbitals, for the free adsorbate, in the DFT code (13 atoms): 30 s on one H200."]}